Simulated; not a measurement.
{"formula": "Na2Y2B2TeO10", "space_group": "P2_1/c", "property": "effective masses", "method": {"name": "r²SCAN without spin–orbit coupling or phonons, as the bare bands' conductivity masses, averaged over each edge's carriers at 300 K", "program": "The DFT code and BoltzTraP2 26.3.1", "known_error": "We have no test on bands as narrow as its holes', whose masses depend strongly on the functional, and whose real carriers often hop as small polarons, while in our tests the electrons' masses of 12 semiconductors were 8% off HSE06's."}, "notes": ["A carrier's mass is the harmonic mean over directions.", "The distance to the next band is the least at one k-point, among the states within 0.1 eV of the edge.", "Coordinates of k are in the reciprocal axes of the conventional cell.", "The remaining notes are on the crystal's structure and ground state.", "The gap in r²SCAN is typically 20 to 30% too narrow, by our tests."], "structure": {"cell": {"a": 6.29, "b": 9.968, "c": 6.743, "beta": 104.03}, "sites": [["Na", "4e", 0.4122, 0.1098, 0.8331], ["Y", "4e", 0.1262, 0.6667, 0.0229], ["B", "4e", 0.3373, 0.1, 0.3708], ["Te", "2a", 0, 0, 0], ["O", "4e", 0.0086, 0.1492, 0.8237], ["O", "4e", 0.1595, 0.6156, 0.3639], ["O", "4e", 0.2013, 0.0609, 0.4907], ["O", "4e", 0.2914, 0.0592, 0.1635], ["O", "4e", 0.4824, 0.6751, 0.0589]], "relaxed_in": "r²SCAN", "starting_structure": "a measured one from the Crystallography Open Database"}, "values": {"electron_mass_mₑ": 0.74, "electron_masses_by_direction_mₑ": {"at 3° from the normal to the ab plane": 0.61, "along b": 0.71, "at 3° from a": 0.99}, "electron_density_of_states_mass_mₑ": 0.73, "effective_density_of_conduction_states_at_300_K_per_cm3": 1.6e+19, "conduction_bottom_at": "Γ", "distance_to_the_next_conduction_band_eV": 0.57, "hole_mass_mₑ": 15, "hole_masses_by_direction_mₑ": {"at 3° from a": 7.5, "along b": 27, "at 3° from the normal to the ab plane": 37}, "hole_density_of_states_mass_mₑ": 19, "effective_density_of_valence_states_at_300_K_per_cm3": 2e+21, "valence_top_at": "zone-boundary point k = (0, 0.5, 0.5)", "distance_to_the_next_valence_band_eV": 0.0}, "ground_state": {"method": "r²SCAN", "program": "dft", "energy_above_hull_meV_per_atom": 0, "magnetic_order": "none"}, "notes_on_the_results": {"notes": ["Two bands meet at the valence top."]}, "run_times": {"this_property": ["r²SCAN single point with band energies, 5 runs (34 atoms, 24 k-points): from 16 s (bands at 42 k-points) to 38 s (bands at 320 k-points) on 16 vCPUs (AMD EPYC), summing to 2.5 min.", "BoltzTraP2, band interpolation and Boltzmann transport (34 atoms, 9 bands, 433 irreducible k-points): 5 s on 4 vCPUs (Intel Xeon).", "Together these used 41 vCPU-minutes."]}}